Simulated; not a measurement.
{"formula": "Li8HgGa2", "space_group": "R-3m", "property": "plasma frequency and Fermi velocity", "method": {"name": "r²SCAN", "program": "The DFT code and BoltzTraP2 26.3.1", "known_error": "In our tests on 28 metals, its plasma frequencies missed the measured ones by 13% in the median and were mostly too high, most of all in the magnets Fe and FeSn, at 1.7 and 2.6 times the measured."}, "notes": ["BoltzTraP2 interpolated the bands from 1008 irreducible k-points. The sums over the Fermi surface are at 300 K, without spin–orbit coupling. The plasma frequency is Drude's, unscreened. All electrons are taken to have one mean free path λ, which isn't calculated. Correlations that make electrons heavier are left out."], "structure": {"cell": {"a": 4.523, "c": 30.187}, "sites": [["Li", "6c", 0, 0, 0.0923], ["Li", "6c", 0, 0, 0.1785], ["Li", "6c", 0, 0, 0.2678], ["Li", "6c", 0, 0, 0.3659], ["Hg", "3a", 0, 0, 0], ["Ga", "6c", 0, 0, 0.4577]], "relaxed_in": "r²SCAN", "starting_structure": "a calculated one from the Open Quantum Materials Database"}, "values": {"plasma_frequency_eV": 5.72, "rms_fermi_velocity_1e5_m_per_s": 7.65, "resistivity_times_mean_free_path_1e-16_ohm_m2": 12.1, "lowest_plasma_frequency_eV": 5.7, "highest_plasma_frequency_eV": 5.74, "resistivity_times_mean_free_path_along_best_axis_1e-16_ohm_m2": 11.9, "resistivity_times_mean_free_path_along_worst_axis_1e-16_ohm_m2": 12.4}, "ground_state": {"method": "r²SCAN", "program": "dft", "energy_above_hull_meV_per_atom": 10, "magnetic_order": "none"}, "notes_on_the_results": {"notes": ["The plasma frequency is 5.74 eV in the ab plane and 5.70 along c, with a root mean square of 5.72. On their own k-mesh, these sums have 0.35 states per eV and atom at the Fermi level.", "The resistivity times λ is 11.9 × 10⁻¹⁶ Ω m² in the ab plane and 12.4 along c, with a harmonic mean of 12.1."]}, "run_times": {"this_property": ["r²SCAN single point with band energies (11 atoms, 338 k-points, bands at 50 k-points): 18 s on 4 vCPUs (Intel Xeon).", "r²SCAN single point with band energies, 6 runs (11 atoms, 338 k-points): from 7 s (bands at 144 k-points) to 19 s (bands at 1,008 k-points) on 16 vCPUs, summing to 78 s.", "BoltzTraP2, band interpolation and Boltzmann transport, 4 runs (11 atoms, 7 bands): from 11 s (144 irreducible k-points) to 17 s (306 irreducible k-points) on 4 vCPUs (AMD EPYC), summing to 57 s.", "Together these used 26 vCPU-minutes."]}}